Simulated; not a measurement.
{"formula": "RbGdS2", "space_group": "R-3m", "property": "magnetocrystalline anisotropy and orbital moments", "method": {"name": "r²SCAN with spin–orbit coupling, in the projected form, by second variation, and then self-consistently", "program": "dft", "known_error": "On insulators of Gd and Eu in our tests, the results that passed our checks missed the measured anisotropy by up to 0.4 meV for each such atom. r²SCAN has no unique form for spins that can tilt. On 60 random magnets with small cells, in the DFT code but with older PAW data and coarser k-meshes, the spin–orbit part in its multicollinear form, which we trust less, differed from the projected form's by a median of 21%, and had the other sign for 6."}, "notes": ["These values belong to the calculated collinear order, which may well not be the real one, and another order would have others.", "A half-filled f shell has next to no orbital moment, so its own anisotropy is small. In our tests on gadolinium and on compounds of it and of europium, the results that passed our checks missed the measured anisotropy by up to 0.4 meV for each such atom in insulators, in r²SCAN, and by up to 1.8 in metals, in PBEsol.", "The anisotropy is for 0 K, and includes the dipolar energy. We haven't tested the orbital moments against measurements.", "The remaining notes are on the crystal's structure and ground state.", "The gap in r²SCAN+rVV10 is typically 20 to 30% too narrow, by our tests.", "r²SCAN+rVV10 can choose the wrong magnetic order, or give one to a crystal that really has none."], "values": {"anisotropy_constant_MJ_per_m3": 0.038, "anisotropy_energy_meV_per_magnetic_atom": 0.026, "easy_axis": "[0.12 0.23 1]", "hard_axis": "[0.50 1 −0.01]", "direction_is_clear_of_the_known_error": false, "orbital_moments_μB": {"spins along [0.12 0.23 1]": {"Gd": 0.018}, "spins along a": {"Gd": 0.017}}}, "structure": {"cell": {"a": 4.091, "c": 22.829}, "sites": [["Rb", "3a", 0, 0, 0], ["Gd", "3b", 0, 0, 0.5], ["S", "6c", 0, 0, 0.2318]], "relaxed_in": "r²SCAN+rVV10", "starting_structure": "a measured one from the Crystallography Open Database"}, "ground_state": {"method": "r²SCAN+rVV10", "program": "dft", "energy_above_hull_meV_per_atom": 0, "magnetic_order": "antiferromagnetic"}, "notes_on_the_results": {"notes": ["In the calculated order, spins are opposed in 2/3 of the Gd–Gd pairs at 4.09 Å. The real crystal's pattern can be another.", "Spin–orbit coupling is added to the collinear state by second variation, and then self-consistently. In r²SCAN the spin moments within atomic spheres are Gd ±6.97 μB. Without spin–orbit coupling, and on a rough k-mesh, the gap is about 2.7 eV. With the coupling, the narrowest in the self-consistent runs is 2.62 eV.", "The easiest direction comes out as [0.12 0.23 1]. Spins along a cost 0.0260 meV per magnetic atom more, and along [0.50 1 −0.01], the hardest, 0.2454. The barrier between the first two is K = 0.0378 MJ/m³, to within about 0.0002 from the k-points and their smearing. K is less than semilocal functionals can miss by for half-filled f shells, so which direction is easier isn't settled. The order has less symmetry than the crystal, and this is for the domain whose spins are reversed by the shortest step along [110] and kept by that along a.", "In meV per magnetic atom, the energy along a less that along [0.12 0.23 1] is made of +0.073 from spin–orbit coupling in second variation, −0.004 from making it self-consistent and −0.043 from the dipolar fields between the atoms (without a sample's shape). Half the change in each element's spin–orbit energy is Rb +0.000, Gd +0.051, S +0.012. That splits what two elements cause together equally between them, and would add up to the first part if second order were exact.", "Orbital moments are means over a site's atoms, projected on orthogonalised (Löwdin) atomic orbitals, in second variation, and positive where parallel to the atom's spin.", "The dipolar part is summed over the spin density of the run without spin–orbit coupling. It leaves out each atom's field on itself, taking an atom to be all the points that lie nearest to it. With touching spheres as the atoms, it would be −0.042 meV per magnetic atom, in place of −0.043.", "In its projected form, r²SCAN sees the spin density only along the direction that is being tested, so a tilt of the spins away from that direction has no exchange field.", "The finest k-mesh has 384 points, with a smearing of 0.05 eV. The directions are compared by their free energies at that smearing. The PAW data and the cutoff, of 429 eV, are the defaults of the DFT code."]}, "run_times": {"this_property": ["r²SCAN single point (8 atoms, 48 k-points, spin-polarised): 9 s on 8 vCPUs (Intel Xeon).", "NumPy and SciPy, dipolar sum over the spin density: 3 s on 8 vCPUs (Intel Xeon).", "r²SCAN single point with force-theorem magnetic anisotropy, continued from the converged state, 2 runs (8 atoms, 48 k-points, spin-polarised): 22 s and 59 s (384-point k-mesh for the non-self-consistent bands) on 8 vCPUs (Intel Xeon).", "r²SCAN+SOC single point, 4 runs (8 atoms, 384 k-points, non-collinear): 79 to 86 s each on 8 vCPUs (Intel Xeon), summing to 5.5 min.", "Together these used 57 vCPU-minutes."]}}